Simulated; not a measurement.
{"formula": "Zn2FeTa2O8", "space_group": "C2/c", "property": "dielectric response", "method": {"name": "r²SCAN+U (U = 2.5 eV on Fe) finite displacements for the vibrations and the Born charges, by forces and Berry phases, and HSE06 perturbation theory for the electronic permittivity, at 0 K, in its magnetic order", "program": "dft", "known_error": "In our tests of this method on magnetic insulators in which HSE06 gave a value, most of them with a U, the electronic permittivity was typically 5% from the measured one (12 crystals, whose mean errors reached 10%), and the static one typically 7% (15, many measured at room temperature, whose mean errors reached 21%)."}, "notes": ["Perturbation theory here doesn't take r²SCAN with spin, so the electronic permittivity is HSE06's, on the same structure.", "The indices and the reflectance, at normal incidence, hold well below the gap and above the vibrations, and the polarisability is by Clausius and Mossotti's relation. A single permittivity is a mean over directions, and the single index and the reflectance follow from the mean electronic permittivity. The principal indices are listed lowest first, and the birefringence is their spread.", "Tensors have x along a and y in the plane of a and b, and a Born tensor is that of the atom at its site's listed position, with a row for each direction of the field. An element's sites are numbered in the structure's order.", "The listed frequencies are harmonic, at Γ and transverse, with each degenerate set given once. Stability away from Γ wasn't calculated.", "The values leave out spin–orbit coupling.", "The remaining notes are on the crystal's structure and ground state.", "In our tests on oxides, the gap in r²SCAN with a U missed measured ones by 0.5 eV on average, and was about as often too wide as too narrow.", "r²SCAN+U can choose the wrong magnetic order, or give one to a crystal that really has none."], "values": {"static_permittivity": 17.4, "electronic_permittivity": 4.24, "ionic_permittivity": 13.2, "refractive_index": 2.06, "principal_refractive_indices": [2.027, 2.05, 2.1], "birefringence": 0.074, "reflectance_below_the_gap": 0.12, "electronic_polarisability_Å3_per_formula_unit": 18.3, "static_permittivity_tensor": [[19.3, 0, -4.0], [0, 14.1, 0], [-4.0, 0, 18.9]], "electronic_permittivity_tensor": [[4.14, 0, -0.09], [0, 4.2, 0], [-0.09, 0, 4.38]], "born_charges_e": [{"site": "Zn", "mean": 2.35, "tensor": [[2.32, 0, 0.06], [-0.09, 2.39, 0.13], [0.01, -0.22, 2.33]]}, {"site": "Fe", "mean": 2.72, "tensor": [[3.0, 0, -0.34], [0, 2.47, 0], [-0.25, 0, 2.68]]}, {"site": "Ta", "mean": 5.81, "tensor": [[5.26, 0.06, -0.28], [-0.39, 5.58, -0.31], [-0.34, 0.27, 6.6]]}, {"site": "O1", "mean": -2.29, "tensor": [[-2.37, -1.15, 0.92], [-1.2, -2.51, 0.64], [0.85, 0.49, -1.98]]}, {"site": "O2", "mean": -2.45, "tensor": [[-1.77, -0.55, -0.47], [-0.44, -2.24, 0.86], [-0.52, 0.96, -3.35]]}, {"site": "O3", "mean": -2.46, "tensor": [[-2.41, 0.37, -0.52], [0.44, -2.09, -0.42], [-0.47, -0.55, -2.9]]}, {"site": "O4", "mean": -2.31, "tensor": [[-2.52, 0.7, 0.46], [0.98, -2.37, -0.37], [0.6, -0.28, -2.05]]}], "infrared_active_frequencies_cm-1": [78, 109, 114, 114, 159, 160, 169, 171, 187, 192, 216, 226, 228, 246, 269, 276, 283, 299, 318, 333, 384, 387, 419, 434, 471, 490, 506, 525, 527, 575, 623, 631, 637, 655, 784, 794], "permittivity_that_each_adds": [0.4, 0.42, 0.5, 0.07, 0.01, 0.03, 0.08, 2.15, 0.06, 0.4, 0.1, 1.42, 0.21, 0.96, 0.97, 0.0, 0.26, 0.15, 1.19, 0.44, 0.33, 0.6, 0.34, 0.22, 0.24, 0.33, 0.41, 0.15, 0.1, 0.05, 0.0, 0.01, 0.35, 0.12, 0.04, 0.07], "other_optical_frequencies_cm-1": [61, 65, 97, 102, 118, 126, 140, 155, 161, 162, 190, 190, 210, 215, 248, 260, 271, 274, 280, 304, 308, 323, 351, 388, 397, 409, 450, 498, 505, 519, 534, 536, 556, 609, 630, 673, 723, 805, 844], "highest_polar_longitudinal_frequency_cm-1": 847}, "structure": {"cell": {"a": 19.196, "b": 5.923, "c": 5.203, "beta": 89.15}, "sites": [["Zn", "8f", 0.2204, 0.1527, 0.263], ["Fe", "4e", 0, 0.1481, 0.25], ["Ta", "8f", 0.1162, 0.3406, 0.7666], ["O", "8f", 0.0596, 0.1276, 0.9194], ["O", "8f", 0.0715, 0.3886, 0.4345], ["O", "8f", 0.1808, 0.3979, 0.0629], ["O", "8f", 0.1932, 0.1456, 0.6347]], "relaxed_in": "r²SCAN+U (U = 2.5 eV on Fe)", "starting_structure": "a calculated one from the Materials Project"}, "ground_state": {"method": "r²SCAN+U", "program": "dft", "energy_above_hull_meV_per_atom": 13, "magnetic_order": "antiferromagnetic"}, "notes_on_the_results": {"notes": ["Of the 13.2 that the ions add to the mean permittivity, 2.15 comes from the vibration at 171 cm⁻¹ (kinetic energy 30% Zn, 28% O, 25% Ta and 18% Fe), 1.42 from that at 226 cm⁻¹ (61% Zn and 31% O) and 1.19 from that at 318 cm⁻¹ (74% O and 17% Fe). The lowest vibration that adds 0.1 or more is at 78 cm⁻¹ (49% Zn and 45% Ta), and adds 0.40. The polar vibrations' mean frequency, weighted by what each adds and taken over inverse squares, is 199 cm⁻¹.", "The lowest optical vibration's kinetic energy is 68% Ta, 16% O and 15% Zn, and the highest one's 94% O.", "The structure's symmetry forbids piezoelectricity.", "For comparison, the crystal was relaxed again and calculated wholly in PBEsol, with a U of 3.5 eV on Fe. Its volume there is 0.6% smaller. Its gap on the k-mesh is then 2.49 eV. That gives a mean electronic permittivity of 5.01 and a static one of 18.8, with the lowest vibration at 57 cm⁻¹. That relaxation, and any run in PBEsol with phonons or Berry phases, count in this record's times, but not in its values."]}, "run_times": {"this_property": ["r²SCAN+U finite-difference Γ-point phonons with their ground state (26 atoms, 48 k-points, spin-polarised): 26 min on 16 vCPUs (AMD EPYC).", "r²SCAN+U single point with Berry-phase polarisation, 40 runs (26 atoms, 150 k-points, spin-polarised): 60 s to 5.1 min each on 16 vCPUs, summing to 81 min.", "HSE06 single point (26 atoms, 18 k-points, spin-polarised): 6.2 min on 16 vCPUs (AMD EPYC).", "HSE06 DFPT permittivity and Born charges with their ground state (26 atoms, 18 k-points, further k-points of its own for the field's response, spin-polarised): 13 min on 32 vCPUs (Intel Xeon).", "PBEsol+U single point, 2 runs (26 atoms, 36 k-points, spin-polarised): 80 to 96 s each on 4 vCPUs (Intel Xeon).", "PBEsol+U single point (26 atoms, 128 k-points, spin-polarised): 75 s on 16 vCPUs (Intel Xeon).", "PBEsol+U search for the lowest filling of the orbitals (26 atoms, 9 k-points, spin-polarised, light settings): 2.5 min on 4 vCPUs (Intel Xeon).", "PBEsol+U relaxation (26 atoms, 36 k-points, spin-polarised, 6 steps): 44 s on 16 vCPUs (Intel Xeon).", "PBEsol+U single point with band energies, 3 runs (26 atoms, 128 k-points, spin-polarised): from 61 s (bands at 15 k-points) to 90 s (bands at 74 k-points) on 16 vCPUs (Intel Xeon), summing to 3.7 min.", "PBEsol+U DFPT Γ-point phonons, permittivity and Born charges with their ground state (26 atoms, 48 k-points, 96-point k-mesh for the field's response in a reduced basis, spin-polarised): 2.2 h on 16 vCPUs (Intel Xeon).", "Together these used 74 vCPU-hours."]}}